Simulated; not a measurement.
{"formula": "TlAgScCl6", "space_group": "C2", "property": "magnetic ground state among collinear orders", "method": {"name": "r²SCAN+rVV10", "program": "dft", "known_error": "On insulators without a U in our tests, it told rightly whether a magnet has a net moment or is an antiferromagnet in 124 of 135, missed measured ordered moments by 0.4 μB on average, and gave an order to 9 of 22 that really have none. Its competing phases and elements may have used any of our builds. Put on one zero, their energies agreed within 0.13 meV per atom in nine of ten, but about one magnetic run in fifty ended in another state."}, "notes": ["The moments are spins alone, and a site's is that within a sphere whose radius is about 0.4 of its atom's shortest bond.", "A label such as Cl1 counts that element's sites, in the structure's order.", "The values with spin–orbit coupling rest on a further run, with no atom moved and the spins started along c. All the others leave it out.", "Without a U, the gap in r²SCAN+rVV10 of a compound with moments on an open d shell can be several times too narrow."], "caution": "Some of these results are doubtful; see the notes after them.", "structure": {"cell": {"a": 6.924, "b": 11.032, "c": 6.635, "beta": 94.51}, "sites": [["Tl", "2a", 0, 0, 0], ["Ag", "2b", 0, 0.3217, 0.5], ["Sc", "2b", 0, 0.6652, 0.5], ["Cl", "4c", 0.1228, 0.4882, 0.7231], ["Cl", "4c", 0.1681, 0.7993, 0.7431], ["Cl", "4c", 0.2002, 0.1665, 0.6932]], "relaxed_in": "r²SCAN+rVV10", "starting_structure": "a calculated one from the Alexandria database"}, "values": {"magnetic_order": "antiferromagnetic", "kind_of_order_is_decided_in_this_method": true, "net_moment_μB_per_formula_unit": 0.0, "site_moments_μB": {"Ag": [0.36, -0.36], "Cl1": [0.13, -0.13], "Cl3": [0.1, -0.1]}, "with_spin_orbit": {"sizes_of_spin_moments_μB": {"Ag": 0.36}}, "without_it_on_the_same_k_points": {"sizes_of_spin_moments_μB": {"Ag": 0.36}}, "list_of_orders": [{"order": "the ground state's order (spins opposed in none of the Ag–Ag pairs at 6.51 Å and all at 6.64 Å)", "energy_meV_per_magnetic_atom": -6.6}, {"order": "spins opposed in half of the Ag–Ag pairs at 6.51 Å and none at 6.64 Å", "energy_meV_per_magnetic_atom": -5.3}, {"order": "spins opposed in all of the Ag–Ag pairs at 6.51 Å and all at 6.64 Å", "energy_meV_per_magnetic_atom": -3.9}, {"order": "parallel spins", "energy_meV_per_magnetic_atom": 0}]}, "ground_state": {"method": "r²SCAN+rVV10", "program": "dft", "energy_above_hull_meV_per_atom": 64}, "notes_on_the_results": {"notes": ["By their coarse meshes of k-points, the list's energies can be several meV off.", "Spins are parallel out to 6.51 Å, and opposed in all of the Ag–Ag pairs at 6.63 Å and in none at 6.92 Å. The spins form alternating (001) layers, 6.6 Å apart. With its spins parallel, the net moment is 1.00 μB per formula unit, which counts the spin outside the spheres too.", "This is the lowest state found from seven collinear starts. The list's distances and energies, per Ag, are from rougher runs with fewer k-points, on the structure relaxed from parallel spins. With the two compared states relaxed and with the full k-points, this state lies 7.0 meV per Ag below parallel spins. The list leaves out further states, from +1.6 up."]}}